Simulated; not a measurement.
{"formula": "La3In4Al2", "space_group": "C2/m", "property": "plasma frequency and Fermi velocity", "method": {"name": "r²SCAN", "program": "The DFT code and BoltzTraP2 26.3.1", "known_error": "In our tests on 28 metals, its plasma frequencies missed the measured ones by 13% in the median and were mostly too high, most of all in the magnets Fe and FeSn, at 1.7 and 2.6 times the measured."}, "notes": ["BoltzTraP2 interpolated the bands from 1876 irreducible k-points. The sums over the Fermi surface are at 300 K, without spin–orbit coupling. The plasma frequency is Drude's, unscreened. All electrons are taken to have one mean free path λ, which isn't calculated. Correlations that make electrons heavier are left out."], "caution": "The crystal's structure or ground state is in some doubt; see the notes after the results.", "structure": {"cell": {"a": 11.632, "b": 4.836, "c": 9.267, "beta": 110.99}, "sites": [["La", "2a", 0, 0, 0], ["La", "4i", 0.3327, 0, 0.3338], ["In", "4i", 0.0663, 0, 0.395], ["In", "4i", 0.2959, 0, 0.9553], ["Al", "4i", 0.3968, 0, 0.7261]], "relaxed_in": "r²SCAN", "starting_structure": "a calculated one from the Alexandria database"}, "values": {"plasma_frequency_eV": 2.76, "rms_fermi_velocity_1e5_m_per_s": 4.15, "resistivity_times_mean_free_path_1e-16_ohm_m2": 29.1, "lowest_plasma_frequency_eV": 2.59, "highest_plasma_frequency_eV": 2.89, "resistivity_times_mean_free_path_along_best_axis_1e-16_ohm_m2": 26.5, "resistivity_times_mean_free_path_along_worst_axis_1e-16_ohm_m2": 33.6}, "ground_state": {"method": "r²SCAN", "program": "dft", "energy_above_hull_meV_per_atom": 28, "magnetic_order": "none"}, "notes_on_the_results": {"notes": ["The plasma frequency is 2.89 eV at 3° from the normal to the ab plane, 2.78 along b and 2.59 at 3° from a, with a root mean square of 2.76. On their own k-mesh, these sums have 0.46 states per eV and atom at the Fermi level.", "The resistivity times λ is 26.5 × 10⁻¹⁶ Ω m² at 9° from the normal to the ab plane, 28.1 along b and 33.6 at 9° from a, with a harmonic mean of 29.1.", "The remaining notes are on the crystal's structure and ground state.", "Started from a learned potential's guess instead, DFT relaxes the crystal into another form, with space group C2/m and 28.26 Å³ per atom, which is 8 meV per atom lower, and which the energy above the hull doesn't count."]}, "run_times": {"this_property": ["r²SCAN single point with band energies, 7 runs (9 atoms, 192 k-points): from 13 s (bands at 104 k-points) to 49 s (bands at 1,876 k-points) on 16 vCPUs (AMD EPYC), summing to 3.0 min.", "BoltzTraP2, band interpolation and Boltzmann transport, 4 runs (9 atoms): from 4 s (6 bands, 104 irreducible k-points) to 18 s (6 bands, 1,876 irreducible k-points) on 4 vCPUs (AMD EPYC), summing to 31 s.", "Together these used 49 vCPU-minutes."]}}